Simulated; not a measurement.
{"subject": "A step of wet etching: the Si–Si bond of SiF₃–SiH₂OH, attacked in water by H₂O₂, as an oxidant, with 3 further water molecules", "context": "The cluster is a free molecule that stands for one site of silicon, with no lattice to hold it. The etchant is met in peroxide baths. Clusters and etchants are crossed systematically, so this needn't be a workable etch, and one step's rate isn't a film's etch rate.", "cluster_smiles": "O[SiH2:2][Si:1](F)(F)F", "etchant_smiles": "[OH:3][OH:4]", "numbered_atoms": "1 is the centre, 2 leaves it, and 3 or an atom like it attacks, and parts from 4. Protons on N, O, S and halogens are free to move, so the names are of the starting forms.", "total_charge": 0, "method": {"search": "A learned potential (OrbMol-v2), with a correction for the solvent that we fitted to DFT, searched at random for the complexes, intermediates and saddles, with protons passing directly or by way of the other molecules. It kept only paths on which the named etchant breaks the named bond, though a water may bind the centre too, and which leave the cluster's other bonds whole. So an attack by another of the molecules, on another bond or on a capping group may be faster. Most of that search ran on a quicker network that we taught to copy the potential, which then refined the lowest. All structures are closed shells, so no path by way of radicals, or of the solid's own electrons and holes, was searched.", "structures_and_vibrations": "B3LYP-D4 in PySCF, in a C-PCM continuum of water with SMD's radii (but at least 2 Å for metals), then converged the lowest candidates, followed each saddle downhill to both its ends by relaxations in short steps, and gave the vibrations, by differences of its forces. Its basis is def2-SVP on H to F, and def2-TZVP on heavier atoms without the main groups' f functions, with diffuse functions on N, chalcogens and halogens. Every structure, vibration and energy here is from DFT or beyond. ", "energies": "Final energies are single points by PySCF, in the def2-TZVPD basis with density fitting, in SMD's continuum of water at 25 °C, with SMD18's radii for Br and I and at least 2 Å for each metal. Elements past Kr have def2's scalar-relativistic core potentials, and there is no other relativity, no spin–orbit coupling and no counterpoise correction. The second continuum is C-PCM, with 1.2 times the van der Waals radii (1.32 Å for H, and at least 2.4 Å for metals) and no surface tensions. The values in a vacuum are on the same structures. There most ions with two or more negative charges don't bind their last electrons, which only the basis holds in. CCSD(T) is a composite estimate of its basis limit in a vacuum, with ωB97M-V's solvation energy added: Hartree–Fock in quadruple zeta, MP2's correlation extrapolated from triple and quadruple zeta (both by PySCF), and Psi4's DLPNO-CCSD(T) less its local MP2 in triple zeta, with its normal cut-offs, but for a tight one on pairs and looser ones on triples. The bases are jun-cc-pV(n+d)Z for H, B to F and Al to Cl, cc-pwCVnZ for the d block, and aug-cc-pwCVnZ less its highest diffuse shell for the heavier p block, with core potentials from Cu on. The d block's outer cores and the heavier p block's d shells are correlated, and other cores are frozen. On 14 small reactions of ours, the local approximation was 0.014 eV (0.6% of their mean size) from canonical CCSD(T) on average, and at most 0.04 eV (3%), and bound every complex a little too weakly.", "charges_and_bond_orders": "Charges, Wiberg's bond orders (both in intrinsic atomic orbitals) and frontier levels are ωB97M-V's in SMD. Atoms are numbered by their lines in that point's own structure, and angles are in degrees.", "free_energies": "A free energy adds to each method's energy the zero-point and thermal terms of a rigid rotor and harmonic oscillator, with Grimme's free-rotor entropy for soft modes, at 1 mol/L. Each state is the lowest arrangement that was found for it, with no symmetry number or entropy of conformers, so values are for one bond. Changes of conformer and of hydrogen bonds, the moves of protons away from an intermediate's centre or within the reactants' and products' complexes, and a metal's uptake of water are all taken to be fast.", "barriers_and_rates": "The barrier is the largest rise in free energy along the path, from the separate reactants, their complex, or any intermediate that is reached before that rise's top. B3LYP-D4, with estimated thermal terms, judges which minima off the path are so reached. But where such a minimum seemed deep enough to raise the barrier, and its way in lay within about 30 kJ/mol of that top, ωB97M-V at 25 °C settles it for all methods. Every method's barrier is along the path that is lowest by ωB97M-V, which needn't be its own lowest. Rates are Eyring's, with no tunnelling or recrossing. The continuum is that of pure water at 25 °C at every temperature, which is a rough stand-in for a hot or concentrated bath, and its own entropy is counted in the energy. Bringing molecules together costs a gas's entropy here, so a barrier from the separate reactants probably grows too fast with temperature, by roughly 15 kJ/mol in 100 K, and these rates give no reliable activation energy."}, "known_errors": "These calculations missed their check against measurements, in every method. On 31 measured rates of molecules in water, ωB97M-V's barriers are 13 kJ/mol (17%) off on average, which is over a hundredfold in rate. It orders 49 of 53 clearly different pairs of molecules' rates rightly, but its differences are about as far off as the measured ones are large. Against 19 etch rates of Si, Ge and their compounds, each taken as one site's barrier, it's 27 kJ/mol (30%) off, and orders only 16 of 21 clear pairs rightly, so it doesn't predict selectivities. Its 22 activation energies are 30 kJ/mol (51%) too low on average. No molecule tested an oxidation, fluoride's attack on Si, or any bond of Si or Ge but Si–O, and nothing tested HfO₂, ZrO₂, a low-k film or any III–V compound but AlN. For Si–Si and Si–H bonds, ωB97M-V's barriers are 4 kJ/mol (5%) off on average against five etch rates of silicon, in baths with no oxidant. In our oxidations by peroxides, ωB97M-V is on average 14 kJ/mol (about 12% of the barrier) above CCSD(T) at 100 highest saddles whose O–O is over 1.7 Å, by up to 49, but on average level with it at 292 shorter ones. So a barrier with a long O–O is probably too high, and its choice between two mechanisms with unlike O–O lengths is unreliable. The products' complex is the lowest oxidised form that was found, which may lie further steps beyond the last saddle. In our own tests, three new searches in place of the one, with an earlier and less thorough way of following them up, moved 102 barriers by 4 kJ/mol (6%) on average, 13 of them by over 10, and by at most 26. Converging and vibrating the structures again in a triple-zeta basis on every atom moved 21 smaller cases' barriers by 1.2 kJ/mol (1.4%) on average, and by at most 4. The forces leave out the grid's response. Adding it, on a finer grid, moved 34 structures' free energies by 0.3 kJ/mol on average (0.4% of a typical barrier), and by at most 3.", "separate_reactants": {"about": "The zero of every level is the cluster alone at 1 mol/L, and the etchant together with its waters at 1 mol/L, each in the continuum.", "cluster": {"centre": "Si3", "centre's_charge": 1.65, "centre's_neighbours": [{"atoms": "Si3–Si2", "group": "SiH₂(O), which leaves", "length_ang": 2.35, "bond_order": 0.88, "charge": 0.85}, {"atoms": "Si3–F4", "group": "F", "length_ang": 1.604, "bond_order": 0.65, "charge": -0.58, "hydrogen_bonds_accepted": 0, "angle_from_the_leaving_atom": 114}, {"atoms": "Si3–F5", "group": "F", "length_ang": 1.604, "bond_order": 0.64, "charge": -0.58, "hydrogen_bonds_accepted": 0, "angle_from_the_leaving_atom": 114}, {"atoms": "Si3–F6", "group": "F", "length_ang": 1.605, "bond_order": 0.64, "charge": -0.58, "hydrogen_bonds_accepted": 0, "angle_from_the_leaving_atom": 113}], "highest_filled_eV": -10.71, "lowest_empty_eV": 0.582}, "etchant_with_its_waters": {"molecules": "H₂O₂ + 3 H₂O", "highest_filled_eV": -10.452}}, "mechanism": "oxidation in several steps", "lowest_path_found": [{"point": "the reactants' complex", "molecules": "Si₂H₃OF₃ + H₂O₂ + 3 H₂O", "free_energy_at_25_C_kJ_per_mol": {"ωB97M-V": 19.8, "PBE0-D3(BJ)": 23.5, "r²SCAN-D4": 15.3, "LC-ωPBE-D3(BJ)": 25.1, "CCSD(T)": 24.9, "ωB97M-V in C-PCM": 18.1}, "energy_without_thermal_terms_by_ωB97M-V_kJ_per_mol": -40.6, "centre": "Si3", "centre's_charge": 1.61, "centre's_neighbours": [{"atoms": "Si3–Si2", "group": "SiH₂(O), which leaves", "length_ang": 2.347, "bond_order": 0.88, "charge": 0.82}, {"atoms": "Si3–F4", "group": "F", "length_ang": 1.612, "bond_order": 0.63, "charge": -0.58, "hydrogen_bonds_accepted": 0, "angle_from_the_leaving_atom": 112}, {"atoms": "Si3–F5", "group": "F", "length_ang": 1.612, "bond_order": 0.63, "charge": -0.58, "hydrogen_bonds_accepted": 0, "angle_from_the_leaving_atom": 112}, {"atoms": "Si3–F6", "group": "F", "length_ang": 1.603, "bond_order": 0.64, "charge": -0.57, "hydrogen_bonds_accepted": 0, "angle_from_the_leaving_atom": 121}]}, {"point": "saddle 1", "what": "Between the two ends of its descents, Si3–O8 forms.", "unstable_mode_per_cm": "69i", "that_mode_mostly_changes": ["Si3–O8"], "free_energy_at_25_C_kJ_per_mol": {"ωB97M-V": 30.6, "PBE0-D3(BJ)": 30.4, "r²SCAN-D4": 23.6, "LC-ωPBE-D3(BJ)": 33.1, "CCSD(T)": 40.0, "ωB97M-V in C-PCM": 32.5}, "energy_without_thermal_terms_by_ωB97M-V_kJ_per_mol": -32.3, "centre": "Si3", "centre's_charge": 1.6, "centre's_neighbours": [{"atoms": "Si3–Si2", "group": "SiH₂(O), which leaves", "length_ang": 2.347, "bond_order": 0.87, "charge": 0.8}, {"atoms": "Si3–F4", "group": "F", "length_ang": 1.652, "bond_order": 0.56, "charge": -0.62, "hydrogen_bonds_accepted": 0, "angle_from_the_leaving_atom": 98}, {"atoms": "Si3–F5", "group": "F", "length_ang": 1.619, "bond_order": 0.61, "charge": -0.58, "hydrogen_bonds_accepted": 0, "angle_from_the_leaving_atom": 121}, {"atoms": "Si3–F6", "group": "F", "length_ang": 1.617, "bond_order": 0.62, "charge": -0.59, "hydrogen_bonds_accepted": 0, "angle_from_the_leaving_atom": 123}, {"atoms": "Si3–O8", "group": "OH(O)", "length_ang": 2.195, "bond_order": 0.24, "charge": -0.4, "hydrogen_bonds_accepted": 0, "angle_from_the_leaving_atom": 90}]}, {"point": "intermediate 1", "what": "an adduct", "molecules": "Si₂H₅O₃F₃ + 3 H₂O", "free_energy_at_25_C_kJ_per_mol": {"ωB97M-V": 28.5, "PBE0-D3(BJ)": 26.9, "r²SCAN-D4": 19.0, "LC-ωPBE-D3(BJ)": 29.3, "CCSD(T)": 38.8, "ωB97M-V in C-PCM": 31.7}, "energy_without_thermal_terms_by_ωB97M-V_kJ_per_mol": -32.3, "centre": "Si3", "centre's_charge": 1.6, "centre's_neighbours": [{"atoms": "Si3–Si2", "group": "SiH₂(O), which leaves", "length_ang": 2.348, "bond_order": 0.87, "charge": 0.79}, {"atoms": "Si3–F4", "group": "F", "length_ang": 1.667, "bond_order": 0.55, "charge": -0.62, "hydrogen_bonds_accepted": 0, "angle_from_the_leaving_atom": 95}, {"atoms": "Si3–F5", "group": "F", "length_ang": 1.626, "bond_order": 0.6, "charge": -0.59, "hydrogen_bonds_accepted": 0, "angle_from_the_leaving_atom": 121}, {"atoms": "Si3–F6", "group": "F", "length_ang": 1.623, "bond_order": 0.61, "charge": -0.59, "hydrogen_bonds_accepted": 0, "angle_from_the_leaving_atom": 123}, {"atoms": "Si3–O8", "group": "OH(O)", "length_ang": 2.058, "bond_order": 0.3, "charge": -0.4, "hydrogen_bonds_accepted": 0, "angle_from_the_leaving_atom": 93}]}, {"point": "saddle 2", "what": "Between the two ends of its descents, H18 moves from O8 to O11.", "unstable_mode_per_cm": "416i", "that_mode_mostly_changes": ["O11–H18", "O8–H18"], "free_energy_at_25_C_kJ_per_mol": {"ωB97M-V": 21.2, "PBE0-D3(BJ)": 18.5, "r²SCAN-D4": 6.4, "LC-ωPBE-D3(BJ)": 20.1, "CCSD(T)": 33.6, "ωB97M-V in C-PCM": 23.7}, "energy_without_thermal_terms_by_ωB97M-V_kJ_per_mol": -32.0, "note": "By ωB97M-V, with the thermal terms, it lies under a neighbouring minimum, and so is no barrier from that side.", "centre": "Si3", "centre's_charge": 1.61, "centre's_neighbours": [{"atoms": "Si3–Si2", "group": "SiH₂(O), which leaves", "length_ang": 2.343, "bond_order": 0.87, "charge": 0.75}, {"atoms": "Si3–F4", "group": "F", "length_ang": 1.635, "bond_order": 0.6, "charge": -0.59, "hydrogen_bonds_accepted": 0, "angle_from_the_leaving_atom": 121}, {"atoms": "Si3–F5", "group": "F", "length_ang": 1.685, "bond_order": 0.52, "charge": -0.63, "hydrogen_bonds_accepted": 0, "angle_from_the_leaving_atom": 91}, {"atoms": "Si3–F6", "group": "F", "length_ang": 1.634, "bond_order": 0.59, "charge": -0.59, "hydrogen_bonds_accepted": 0, "angle_from_the_leaving_atom": 125}, {"atoms": "Si3–O8", "group": "OH(O)", "length_ang": 1.918, "bond_order": 0.39, "charge": -0.44, "hydrogen_bonds_accepted": 0, "angle_from_the_leaving_atom": 94}], "other_changing_bonds": [{"atoms": "O8–H18", "length_ang": 1.194, "bond_order": 0.42}, {"atoms": "O11–H18", "length_ang": 1.218, "bond_order": 0.41}]}, {"point": "intermediate 2", "what": "an adduct", "molecules": "Si₂H₄O₃F₃⁻ + H₃O⁺ + 2 H₂O", "free_energy_at_25_C_kJ_per_mol": {"ωB97M-V": 23.6, "PBE0-D3(BJ)": 20.9, "r²SCAN-D4": 10.7, "LC-ωPBE-D3(BJ)": 23.5, "CCSD(T)": 36.3, "ωB97M-V in C-PCM": 29.9}, "energy_without_thermal_terms_by_ωB97M-V_kJ_per_mol": -40.3, "centre": "Si3", "centre's_charge": 1.62, "centre's_neighbours": [{"atoms": "Si3–Si2", "group": "SiH₂(O), which leaves", "length_ang": 2.343, "bond_order": 0.86, "charge": 0.73}, {"atoms": "Si3–F4", "group": "F", "length_ang": 1.652, "bond_order": 0.57, "charge": -0.59, "hydrogen_bonds_accepted": 1, "angle_from_the_leaving_atom": 126}, {"atoms": "Si3–F5", "group": "F", "length_ang": 1.639, "bond_order": 0.6, "charge": -0.6, "hydrogen_bonds_accepted": 0, "angle_from_the_leaving_atom": 121}, {"atoms": "Si3–F6", "group": "F", "length_ang": 1.702, "bond_order": 0.51, "charge": -0.64, "hydrogen_bonds_accepted": 0, "angle_from_the_leaving_atom": 89}, {"atoms": "Si3–O8", "group": "O(O)", "length_ang": 1.839, "bond_order": 0.46, "charge": -0.52, "hydrogen_bonds_accepted": 1, "angle_from_the_leaving_atom": 96}]}, {"point": "saddle 3", "what": "Between the two ends of its descents, Si2–O7 forms, Si3–O9 forms, Si3–Si2 breaks, O7–O8 breaks and H18 moves from O9 to O8.", "unstable_mode_per_cm": "422i", "that_mode_mostly_changes": ["O7–O8", "Si2–O7"], "free_energy_at_25_C_kJ_per_mol": {"ωB97M-V": 50.9, "PBE0-D3(BJ)": 33.3, "r²SCAN-D4": -3.3, "LC-ωPBE-D3(BJ)": 68.2, "CCSD(T)": 51.8, "ωB97M-V in C-PCM": 55.3}, "energy_without_thermal_terms_by_ωB97M-V_kJ_per_mol": -8.1, "centre": "Si3", "centre's_charge": 1.74, "centre's_neighbours": [{"atoms": "Si3–Si2", "group": "SiH₂(O), which leaves", "length_ang": 2.432, "bond_order": 0.65, "charge": 0.76}, {"atoms": "Si3–F4", "group": "F", "length_ang": 1.662, "bond_order": 0.56, "charge": -0.6, "hydrogen_bonds_accepted": 0, "angle_from_the_leaving_atom": 166}, {"atoms": "Si3–F5", "group": "F", "length_ang": 1.643, "bond_order": 0.57, "charge": -0.6, "hydrogen_bonds_accepted": 0, "angle_from_the_leaving_atom": 92}, {"atoms": "Si3–F6", "group": "F", "length_ang": 1.646, "bond_order": 0.56, "charge": -0.58, "hydrogen_bonds_accepted": 1, "angle_from_the_leaving_atom": 97}, {"atoms": "Si3–O7", "group": "O(O)", "length_ang": 1.681, "bond_order": 0.71, "charge": -0.58, "hydrogen_bonds_accepted": 0, "angle_from_the_leaving_atom": 73}], "other_changing_bonds": [{"atoms": "Si2–O7", "length_ang": 2.515, "bond_order": 0.17}, {"atoms": "O7–O8", "length_ang": 1.631, "bond_order": 0.77}, {"atoms": "O8–H18", "length_ang": 1.544, "bond_order": 0.18}, {"atoms": "O9–H18", "length_ang": 1.026, "bond_order": 0.65}]}, {"point": "the products' complex", "molecules": "Si₂H₄O₃F₃⁻ + H₃O⁺ + 2 H₂O", "free_energy_at_25_C_kJ_per_mol": {"ωB97M-V": -563.6, "PBE0-D3(BJ)": -542.7, "r²SCAN-D4": -566.9, "LC-ωPBE-D3(BJ)": -552.8, "CCSD(T)": -562.3, "ωB97M-V in C-PCM": -556.6}, "energy_without_thermal_terms_by_ωB97M-V_kJ_per_mol": -642.6, "centre": "Si3", "centre's_charge": 2.01, "centre's_neighbours": [{"atoms": "Si3–Si2", "group": "SiH₂(O)(O), which leaves", "length_ang": 3.089, "bond_order": 0, "charge": 1.39}, {"atoms": "Si3–F4", "group": "F", "length_ang": 1.637, "bond_order": 0.6, "charge": -0.6, "hydrogen_bonds_accepted": 0}, {"atoms": "Si3–F5", "group": "F", "length_ang": 1.723, "bond_order": 0.47, "charge": -0.63, "hydrogen_bonds_accepted": 1}, {"atoms": "Si3–F6", "group": "F", "length_ang": 1.695, "bond_order": 0.52, "charge": -0.65, "hydrogen_bonds_accepted": 0}, {"atoms": "Si3–O7", "group": "O(Si)", "length_ang": 1.655, "bond_order": 0.68, "charge": -1.03, "hydrogen_bonds_accepted": 0}, {"atoms": "Si3–O8", "group": "OH", "length_ang": 1.688, "bond_order": 0.66, "charge": -0.86, "hydrogen_bonds_accepted": 1}]}], "barrier": {"at_25_C_kJ_per_mol": {"ωB97M-V": 50.9, "PBE0-D3(BJ)": 33.3, "r²SCAN-D4": 23.6, "LC-ωPBE-D3(BJ)": 68.2, "CCSD(T)": 51.8, "ωB97M-V in C-PCM": 55.3}, "range_over_the_methods_kJ_per_mol": 44.6, "that_range_as_percent_of_ωB97M-V's_barrier": 88, "by_ωB97M-V_it_runs": "from the separate reactants to saddle 3", "its_parts_by_ωB97M-V_kJ_per_mol": {"energy_in_a_vacuum": -50.3, "the_continuum": 42.2, "zero_point_energy": 2.3, "thermal_enthalpy": -3.3, "minus_T_times_entropy": 60.0}, "the_same_rise_by_the_structures'_B3LYP-D4_kJ_per_mol": 29.9}, "rates": [{"celsius": 25, "barrier_by_ωB97M-V_kJ_per_mol": 50.9, "log10_of_the_rate_per_second_with_1_mol_per_L_of_etchant": {"ωB97M-V": 3.9, "PBE0-D3(BJ)": 7.0, "r²SCAN-D4": 8.7, "LC-ωPBE-D3(BJ)": 0.8, "CCSD(T)": 3.7, "ωB97M-V in C-PCM": 3.1}, "log10_of_the_dilute_rate_constant_from_the_separate_reactants_by_ωB97M-V_L_per_mol_s": 3.9}, {"celsius": 80, "barrier_by_ωB97M-V_kJ_per_mol": 62.3, "log10_of_the_rate_per_second_with_1_mol_per_L_of_etchant": {"ωB97M-V": 3.7, "PBE0-D3(BJ)": 6.3, "r²SCAN-D4": 7.7, "LC-ωPBE-D3(BJ)": 1.1, "CCSD(T)": 3.5, "ωB97M-V in C-PCM": 3.0}}], "other_minima": [{"point": "intermediate 3", "what": "an adduct", "molecules": "Si₂H₄O₂F₃⁻ + H₂O₂ + H₃O⁺ + H₂O", "free_energy_at_25_C_kJ_per_mol": {"ωB97M-V": 18.3, "PBE0-D3(BJ)": 15.5, "r²SCAN-D4": 8.9, "LC-ωPBE-D3(BJ)": 16.2, "CCSD(T)": 32.9, "ωB97M-V in C-PCM": 27.5}, "energy_without_thermal_terms_by_ωB97M-V_kJ_per_mol": -48.7, "centre": "Si3", "centre's_charge": 1.64, "centre's_neighbours": [{"atoms": "Si3–Si2", "group": "SiH₂(O), which leaves", "length_ang": 2.341, "bond_order": 0.87, "charge": 0.73}, {"atoms": "Si3–F4", "group": "F", "length_ang": 1.718, "bond_order": 0.49, "charge": -0.65, "hydrogen_bonds_accepted": 0, "angle_from_the_leaving_atom": 89}, {"atoms": "Si3–F5", "group": "F", "length_ang": 1.645, "bond_order": 0.59, "charge": -0.6, "hydrogen_bonds_accepted": 0, "angle_from_the_leaving_atom": 122}, {"atoms": "Si3–F6", "group": "F", "length_ang": 1.742, "bond_order": 0.45, "charge": -0.62, "hydrogen_bonds_accepted": 1, "angle_from_the_leaving_atom": 92}, {"atoms": "Si3–O9", "group": "OH", "length_ang": 1.69, "bond_order": 0.66, "charge": -0.85, "hydrogen_bonds_accepted": 1, "angle_from_the_leaving_atom": 122}]}], "net_reaction": {"about": "That bond's reaction with the neutral reagent, between separate molecules in the continuum with no explicit water, each at 1 mol/L but for water, which is pure. The path's own products may differ from these, as by taking up water. Against eight measured equilibria, ωB97M-V's net reactions are 28 kJ/mol (109%) too favourable for the four in which HF replaces a borate's OH, and 6 (47%) off on average for the rest.", "smiles": "OO + O[SiH2][Si](F)(F)F >> O + O[SiH2]O[Si](F)(F)F", "free_energy_at_25_C_kJ_per_mol": {"ωB97M-V": -571.3, "PBE0-D3(BJ)": -547.7, "r²SCAN-D4": -565.0, "LC-ωPBE-D3(BJ)": -559.6, "CCSD(T)": -585.9, "ωB97M-V in C-PCM": -574.1}, "energy_without_thermal_terms_by_ωB97M-V_kJ_per_mol": -588.7}, "other_saddles_or_held_points": {"about": "These are the structures' own B3LYP-D4 energies, with no thermal terms, above the reactants' complex. None is on the paths above.", "list": [{"between": ["the reactants' complex", "an adduct"], "is_a_saddle": true, "energy_kJ_per_mol": 3.5, "changing_bonds_ang": ["Si–O 2.27"]}, {"between": ["intermediate 3", "an adduct"], "is_a_saddle": true, "energy_kJ_per_mol": 18.2, "changing_bonds_ang": ["O–H 1.13", "O–H 1.10", "O–H 1.30", "O–H 1.35"]}, {"between": ["intermediate 2", "an adduct"], "is_a_saddle": true, "energy_kJ_per_mol": 29.3, "changing_bonds_ang": ["O–H 1.18", "O–H 1.24"]}, {"between": ["intermediate 1", "an adduct"], "is_a_saddle": true, "energy_kJ_per_mol": 29.7, "changing_bonds_ang": ["O–H 1.18", "O–H 1.25"]}]}, "starts_in_the_search": 8976, "series": ["SiF₃ bound to a substituted Si, in which what changes is the group that leaves", "SiF₃–SiH₂OH with each etchant"], "structures_ang": {"the separate cluster": ["O 0.726 1.926 -0.126", "Si 1.017 0.336 0.210", "Si -0.917 -0.915 -0.255", "F -1.420 -0.778 -1.772", "F -0.752 -2.492 -0.010", "F -2.179 -0.480 0.635", "H 0.068 2.417 0.393", "H 1.367 0.093 1.629", "H 2.088 -0.108 -0.704"], "the reactants' complex": ["O -1.535 -0.760 0.617", "Si -0.539 -0.580 1.922", "Si 1.239 0.895 1.507", "F 1.014 2.326 2.215", "F 2.605 0.388 2.198", "F 1.662 1.265 0.006", "O -2.449 1.741 0.006", "O -1.076 2.185 -0.010", "O 1.857 -1.610 -0.013", "O -0.268 -1.325 -1.655", "O -0.349 1.323 -2.448", "H -1.142 -1.033 -0.260", "H -1.358 0.023 2.996", "H 0.042 -1.865 2.375", "H -2.339 0.782 0.220", "H -0.786 1.935 -0.934", "H 2.735 -1.386 -0.360", "H 1.976 -2.465 0.428", "H -0.515 -2.091 -2.195", "H 0.592 -1.549 -1.221", "H -0.324 0.352 -2.281", "H -1.042 1.448 -3.114"], "saddle 1": ["O -0.705 0.821 1.315", "Si -0.165 -0.531 2.105", "Si 1.426 -1.766 0.901", "F 2.357 -2.245 2.178", "F 2.604 -1.017 0.082", "F 1.131 -3.255 0.345", "O -0.888 -1.782 -1.274", "O 0.406 -1.246 -0.973", "O 0.635 0.989 -2.192", "O 1.083 2.483 0.011", "O -2.419 0.391 -0.720", "H -1.365 0.710 0.583", "H 0.501 -0.051 3.337", "H -1.290 -1.437 2.453", "H -2.394 1.047 -1.435", "H -1.508 -1.032 -1.067", "H 0.496 -0.356 -1.483", "H 0.847 1.628 -1.460", "H 1.407 0.995 -2.780", "H 0.444 1.979 0.566", "H -3.358 0.280 -0.497", "H 0.755 3.395 0.006"], "intermediate 1": ["O -0.745 0.816 1.345", "Si -0.136 -0.528 2.105", "Si 1.379 -1.766 0.805", "F 2.310 -2.254 2.098", "F 2.607 -1.039 0.026", "F 1.077 -3.281 0.307", "O -0.877 -1.785 -1.186", "O 0.440 -1.272 -0.959", "O 0.663 0.936 -2.126", "O 0.990 2.507 0.021", "O -2.383 0.418 -0.768", "H -1.390 0.700 0.601", "H 0.603 -0.018 3.282", "H -1.227 -1.431 2.557", "H -2.307 1.080 -1.475", "H -1.471 -0.998 -1.044", "H 0.533 -0.352 -1.460", "H 0.825 1.602 -1.399", "H 1.456 0.954 -2.685", "H 0.365 2.000 0.589", "H -3.334 0.310 -0.607", "H 0.623 3.403 -0.027"], "saddle 2": ["O 1.323 1.192 -1.218", "Si 0.214 2.131 -0.381", "Si -1.196 0.912 1.039", "F -2.687 0.441 0.559", "F -1.786 2.334 1.724", "F -0.766 0.302 2.493", "O -0.558 -0.850 -1.026", "O -0.563 -0.786 0.409", "O -2.982 -1.888 -1.305", "O 3.305 0.003 0.288", "O 1.546 -1.757 1.062", "H 0.928 0.369 -1.564", "H -0.617 2.920 -1.329", "H 1.035 3.074 0.416", "H -3.377 -1.801 -2.187", "H -3.461 -1.247 -0.754", "H -1.444 -1.281 -1.217", "H 0.480 -1.254 0.754", "H 2.717 0.507 -0.323", "H 4.016 -0.353 -0.268", "H 2.286 -1.112 0.801", "H 1.586 -1.858 2.028"], "intermediate 2": ["O 1.738 1.503 -0.455", "Si 1.782 0.778 1.061", "Si 0.870 -1.379 1.147", "F -0.723 -1.740 1.393", "F 1.818 -2.703 0.954", "F 1.137 -1.381 2.828", "O 1.560 -1.137 -1.442", "O 0.406 -1.446 -0.631", "O -3.160 -0.588 0.458", "O -0.698 2.368 -1.367", "O -1.557 -0.037 -1.491", "H 1.927 0.881 -1.182", "H 1.014 1.697 1.937", "H 3.186 0.746 1.558", "H 1.912 -2.018 -1.664", "H -0.751 -0.599 -1.191", "H -2.487 -0.982 1.044", "H -3.504 0.178 0.945", "H 0.205 2.195 -1.002", "H -1.152 2.899 -0.693", "H -1.263 0.952 -1.444", "H -2.259 -0.187 -0.765"], "saddle 3": ["O 0.354 1.966 -1.464", "Si -1.048 2.294 -0.590", "Si -1.388 0.643 1.164", "F -1.781 -0.700 2.060", "F -2.534 1.560 1.901", "F 0.043 0.894 1.937", "O -1.393 -0.180 -0.302", "O -1.494 -1.806 -0.381", "O 1.051 -2.119 -0.401", "O 1.770 -0.285 -2.005", "O 1.891 -1.301 1.905", "H 0.775 2.707 -1.928", "H -2.196 2.441 -1.526", "H -0.850 3.625 0.060", "H -1.847 -2.003 0.509", "H 1.356 -1.388 -1.070", "H 1.385 -1.834 0.521", "H 0.026 -2.072 -0.378", "H 1.587 -0.522 -2.928", "H 1.222 0.521 -1.823", "H 1.717 -1.925 2.628", "H 1.351 -0.515 2.111"], "the products' complex": ["O -0.959 -0.237 1.734", "Si -2.215 -0.286 0.656", "Si -0.778 0.072 -2.055", "F -1.329 -0.815 -3.317", "F -0.211 -1.393 -1.346", "F -1.267 1.484 -2.855", "O -1.809 0.359 -0.793", "O 0.815 0.629 -2.009", "O 1.185 -1.804 0.919", "O 2.176 0.484 0.176", "O 0.731 1.944 1.675", "H 0.039 1.263 1.851", "H -2.668 -1.684 0.484", "H -3.264 0.570 1.240", "H 1.107 2.173 2.540", "H 0.931 1.507 -2.404", "H 1.631 -2.601 1.244", "H -0.220 -0.876 1.604", "H 1.954 -0.440 0.523", "H 1.694 0.544 -0.725", "H 0.787 -2.024 0.052", "H 1.669 1.133 0.806"], "intermediate 3": ["O 0.617 0.889 -2.286", "Si 1.861 -0.163 -1.853", "Si 1.180 -1.478 -0.040", "F 2.829 -1.811 0.308", "F 0.885 -3.089 -0.185", "F -0.501 -1.177 -0.381", "O -2.699 -1.666 1.064", "O -3.065 -0.363 1.547", "O 0.924 -0.834 1.501", "O -0.813 1.032 1.779", "O -0.627 2.377 -0.353", "H 0.747 1.440 -3.074", "H 2.223 -0.993 -3.037", "H 3.064 0.644 -1.511", "H -1.875 -1.489 0.542", "H -1.699 0.564 1.728", "H 1.708 -0.796 2.071", "H -3.663 -0.020 0.855", "H -0.722 1.604 0.910", "H -0.094 3.180 -0.244", "H -0.102 0.297 1.724", "H -0.178 1.853 -1.064"]}, "run_times": ["search by a learned potential (OrbMol-v2) plus a model of solvation, 2 runs (13 to 22 atoms): 121 to 1,098 s each on 16 vCPUs (AMD EPYC).", "convergence of saddles, with the descents to their ends, by B3LYP-D4 in C-PCM water, in PySCF, 25 runs (22 atoms): 47 to 1,491 s each on 8 vCPUs (AMD EPYC, Intel Xeon).", "relaxation of the lowest candidates by B3LYP-D4 in C-PCM water, in PySCF, 8 runs (22 atoms): 71 to 371 s each on 8 vCPUs (AMD EPYC, Intel Xeon).", "vibrations by B3LYP-D4 in C-PCM water, in PySCF, 8 runs (22 atoms): 333 to 966 s each on 16 vCPUs (AMD EPYC).", "def2-TZVPD single points in PySCF, in four functionals in SMD water, and in ωB97M-V also in C-PCM and a vacuum, 16 runs (3 to 22 atoms): 18 to 1,142 s each on 4 vCPUs (AMD EPYC, Intel Xeon).", "search by a learned potential (OrbMol-v2) plus a model of solvation, 4 runs (3 to 10 atoms): 10 to 271 s each on 4 vCPUs (AMD EPYC).", "relaxation of the lowest candidates by B3LYP-D4 in C-PCM water, in PySCF, 5 runs (3 to 13 atoms): 17 to 430 s each on 4 vCPUs (AMD EPYC).", "vibrations by B3LYP-D4 in C-PCM water, in PySCF, 5 runs (3 to 13 atoms): 7 to 237 s each on 4 vCPUs (AMD EPYC, Intel Xeon)."]}